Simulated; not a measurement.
{"formula": "ScRhO3", "space_group": "Pnma", "property": "band gap", "method": {"name": "HSE06, without phonons or spin–orbit coupling, but for the values that name the coupling", "program": "dft", "known_error": "In our tests on 13 compounds of Ru, Rh or Os without moments, to which it gave under 2.3 eV, HSE06's gap was always wider than the measured one, by 0.35 eV on average."}, "notes": ["If this gap lies between the filled and the empty d levels of Rh, excitations within that shell can absorb light far below it.", "Coordinates of k are in the reciprocal axes of the conventional cell."], "caution": "The crystal's structure or ground state is in some doubt; see the notes after the results.", "structure": {"cell": {"a": 5.48, "b": 7.48, "c": 5.061}, "sites": [["Sc", "4c", 0.082, 0.25, 0.4653], ["Rh", "4a", 0, 0, 0], ["O", "4c", 0.4304, 0.25, 0.6536], ["O", "8d", 0.1857, 0.5768, 0.6751]], "relaxed_in": "r²SCAN", "starting_structure": "a calculated one from the Materials Project"}, "values": {"band_gap_eV": 2.88, "gap_type": "direct", "valence_top_at": "zone-boundary point k = (0.5, 0, 0.5)", "conduction_bottom_at": "zone-boundary point k = (0.5, 0, 0.5)", "least_direct_gap_eV": 2.88, "band_gap_with_spin_orbit_eV": 2.87}, "ground_state": {"method": "r²SCAN", "program": "dft", "energy_above_hull_meV_per_atom": 22, "band_gap_eV": 1.43, "magnetic_order": "none"}, "notes_on_the_results": {"notes": ["The conduction bands are as low at a point near k = (0.27, 0, 0.43), to within 0.01 eV.", "The gap with spin–orbit coupling is HSE06's, less the 0.01 eV that the coupling takes from the gap in r²SCAN on this structure.", "The remaining notes are on the crystal's structure and ground state.", "Another structure of this formula, one from the Materials Project in space group P2_1/c, lies 20 meV per atom below the crystal."]}, "run_times": {"this_property": ["HSE06 single point with band energies (20 atoms, 90 k-points, bands at 8 k-points): 32 s on 16 vCPUs (AMD EPYC).", "r²SCAN+SOC single point with band energies (20 atoms, 54 k-points, with a search for the band edges over many further k-points): 18 s on 16 vCPUs (AMD EPYC).", "Together these used 13 vCPU-minutes.", "Of these, the runs added for a study of the band edges with spin–orbit coupling (methods run: r²SCAN+SOC) used 4.8 vCPU-minutes.", "A calculation may also rest on runs that weren't added for it."]}}